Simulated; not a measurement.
{"formula": "Ti5Mn4Ga", "space_group": "P4/mmm", "property": "electric field gradients and quadrupole couplings", "method": {"name": "r²SCAN", "program": "dft", "known_error": "In our tests on 74 crystals, none a known magnet or with a U, 83 quadrupole couplings lay typically 10% from the measured ones, but small ones can be far off, and in four salts with nearly degenerate d orbitals Fe's Mössbauer splittings were mostly 1.6 to 3 times too large."}, "notes": ["The gradients are for atoms at rest. Vzz is the tensor's principal value of largest size. A coupling is the size of eQVzz/h, for the isotope's tabulated quadrupole moment Q (Stone, IAEA, INDC(NDS)-0833, 2021). A site's number counts its element's sites in the structure's order.", "The gradients are those of the magnetic state, whose order, uneven filling of the orbitals or slight distortion can give a site a gradient or an asymmetry that the structure's symmetry forbids. Where it makes a site's atoms differ, the largest is given. An NQR line leaves out the hyperfine field of that order, which would split it.", "The remaining notes are on the crystal's structure and ground state.", "r²SCAN can give a metal moments that are too large, or that the real one lacks, and can choose the wrong order."], "caution": "The crystal's structure or ground state is in some doubt; see the notes after the results.", "structure": {"cell": {"a": 3.04, "c": 15.146}, "sites": [["Ti", "1a", 0, 0, 0], ["Ti", "2g", 0, 0, 0.2037], ["Ti", "2g", 0, 0, 0.3896], ["Mn", "2h", 0.5, 0.5, 0.0989], ["Mn", "2h", 0.5, 0.5, 0.3011], ["Ga", "1d", 0.5, 0.5, 0.5]], "relaxed_in": "r²SCAN", "starting_structure": "a calculated one from the Alexandria database"}, "values": {"sites": {"Ti1": {"Vzz_1e21_V_per_m2": 1.05, "asymmetry": 0.0, "isotope": "49Ti", "quadrupole_coupling_size_MHz": 6.28, "highest_NQR_line_MHz": 1.35}, "Ti2": {"Vzz_1e21_V_per_m2": -0.6, "asymmetry": 0.0, "isotope": "49Ti", "quadrupole_coupling_size_MHz": 3.57, "highest_NQR_line_MHz": 0.764}, "Ti3": {"Vzz_1e21_V_per_m2": 0.77, "asymmetry": 0.0, "isotope": "49Ti", "quadrupole_coupling_size_MHz": 4.58, "highest_NQR_line_MHz": 0.982}, "Mn1": {"Vzz_1e21_V_per_m2": -0.94, "asymmetry": 0.0, "isotope": "55Mn", "quadrupole_coupling_size_MHz": 7.49, "highest_NQR_line_MHz": 2.25}, "Mn2": {"Vzz_1e21_V_per_m2": 2.33, "asymmetry": 0.0, "isotope": "55Mn", "quadrupole_coupling_size_MHz": 18.6, "highest_NQR_line_MHz": 5.57}, "Ga": {"Vzz_1e21_V_per_m2": -2.57, "asymmetry": 0.0, "Vzz_axis": "along c (towards a neighbouring Mn)", "isotope": "69Ga", "quadrupole_coupling_size_MHz": 10.6, "highest_NQR_line_MHz": 5.32}}}, "ground_state": {"method": "r²SCAN", "program": "dft", "energy_above_hull_meV_per_atom": 9, "magnetic_order": "ferrimagnetic", "kind_of_order_is_decided_in_this_method": false}, "notes_on_the_results": {"notes": ["By Löwdin's projections, Ga's p orbital along the axis of Vzz holds 1.00 electrons, and the two across it 0.86 each on average. These counts move charge from anions to cations, so they compare only between sites with like neighbours, and to about 0.03 electron. In our tests an imbalance of under 0.2 electron followed the gradient poorly.", "At Ti1, Ti2, Ti3, Mn1 and Mn2, a coarser mesh of k-points may change the gradient by up to a quarter, or by 0.04 × 10²¹ V/m² where it is small.", "The remaining notes are on the crystal's structure and ground state.", "The magnetic order is undecided, since the lowest states are too close to rank with confidence."]}, "run_times": {"this_property": ["r²SCAN single point with electric field gradients, 2 runs (10 atoms, spin-polarised): 63 s (1,350 k-points) and 85 s (2,888 k-points) on 16 vCPUs (AMD EPYC).", "r²SCAN single point (10 atoms, 676 k-points, spin-polarised): 35 s on 16 vCPUs (AMD EPYC).", "Together these used 49 vCPU-minutes."]}}